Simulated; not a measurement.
{"formula": "Pt3AgP", "space_group": "C2/m", "property": "electric field gradients and quadrupole couplings", "method": {"name": "r²SCAN", "program": "dft", "known_error": "In our tests on 74 crystals, 83 quadrupole couplings of various elements lay typically 10% from the measured ones, and within 25% four times in five, though small ones can be far off."}, "notes": ["The gradients are for atoms at rest. Vzz is the tensor's principal value of largest size. A site's number counts its element's sites in the structure's order.", "Spin–orbit coupling is left out, which can move the gradients at and beside Pt. In our tests it moved some heavy elements' by next to nothing, and Bi's in Bi₂Se₃ by over half."], "caution": "Some of these results are doubtful; see the notes after them.", "values": {"sites": {"Pt1": {"Vzz_1e21_V_per_m2": null}, "Pt2": {"Vzz_1e21_V_per_m2": null}, "Ag": {"Vzz_1e21_V_per_m2": 5.15, "asymmetry": 0.96, "Vzz_axis": "towards a neighbouring Ag"}, "P": {"Vzz_1e21_V_per_m2": -2.58, "asymmetry": 0.27}}}, "structure": {"cell": {"a": 11.559, "b": 5.671, "c": 5.338, "beta": 107.69}, "sites": [["Pt", "4i", 0.0292, 0, 0.2706], ["Pt", "8j", 0.1957, 0.241, 0.7103], ["Ag", "4i", 0.4551, 0, 0.7225], ["P", "4i", 0.1647, 0, 0.0416]], "relaxed_in": "r²SCAN", "starting_structure": "a calculated one from the Alexandria database"}, "ground_state": {"method": "r²SCAN", "program": "dft", "energy_above_hull_meV_per_atom": 28, "magnetic_order": "none"}, "notes_on_the_results": {"notes": ["In 10²¹ V/m², Vzz comes out as −14.1 (asymmetry 0.34) at Pt1 and −8.14 (asymmetry 0.63) at Pt2. That isn't given as a value, since it's what is left of large parts that cancel, on which our codes have disagreed.", "By Löwdin's projections, Ag's d orbitals hold 9.90 electrons, and dxy + dx²−y² − (dxz + dyz)/2 − dz² is −0.01, with z along the axis of Vzz. These counts move charge from anions to cations, so they compare only between sites with like neighbours, and to about 0.03 electron. A positive imbalance makes Vzz more positive, but uneven p orbitals, which aren't counted, often outweigh it.", "At P, a coarser mesh of k-points may change the gradient by up to a quarter, or by 0.04 × 10²¹ V/m² where it is small.", "Where the asymmetry is near 1, Vzz's sign and axis say little."]}, "run_times": {"this_property": ["r²SCAN single point with electric field gradients, 2 runs (10 atoms): 19 s (1,152 k-points) and 45 s (2,688 k-points) on 16 vCPUs (AMD EPYC).", "r²SCAN single point (10 atoms, 540 k-points): 19 s on 16 vCPUs (AMD EPYC).", "Together these used 22 vCPU-minutes."]}}